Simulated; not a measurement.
{"material": "amorphous SiO₂/largely crystalline HfO₂ with an oxide layer of 75% Mg and 25% Zr", "family": "dipole layers between amorphous silica and largely crystalline hafnia", "design": {"dopant": "Zr", "codopant": "Mg", "share": 75}, "added_cations_1e14_per_cm2": {"Mg": 5.44, "Zr": 1.81}, "method": "Learned potentials made this structure. NEP89 quenched the two films, and PET-MAD relaxed them, and then, with every mass set to 25 u, melted the middle of the stack at 5000 K, held it at 3200 K for 4.5 ps, cooled it to 1400 K in 9 ps and then to 100 K, and relaxed it. r²SCAN at 500 eV (PAW, Γ point, dipole correction) then relaxed it for up to 12 steps, towards 0.12 eV/Å. Atoms tagged 0 stayed where the potentials put them, and those tagged 2 moved as one body. The undoped stacks' and crystalline oxides' values were calculated beforehand in the DFT code, with the same PAW files. A threshold shift is the vacuum step of a blank, which is the same stack with a layer of HfO₂, less this stack's.", "check_against_measurements": "This method missed its check: for six elements, differences between mean shifts were 0.32 V off, where 0.25 was allowed and predicting no change gives 0.44. That supports a large change's direction, and not its size. The other quantities are unchecked. No measured shift was compared for Zr.", "limits": "There is no silicon channel, gate metal or fixed charge, and the layer was put at the interface by hand. The potentials have no explicit long-range electrostatics. PET-MAD's energies favour large dipoles more than r²SCAN's do, so it probably exaggerates differences between layers. The slab's free faces can set its gap. The melt's height is fixed by an assumed volume for each oxide, which the added thickness mostly repeats.", "note": "This is one small glass. Its step scatters from glass to glass by 0.6 to 1.2 V, depending on the layer, so only the mean of many is a prediction. A state's shares are as the DFT code divides it among the atoms, and another division would give other shares.", "zero_of_the_shifts": "The blank only adds HfO₂ to HfO₂, which should shift nothing, yet its vacuum step lies 0.26 ± 0.05 V from that of the stack with no layer, for an unknown cause. So the zero of these shifts is unsure by about that much, and those from the blank were mostly more negative than the measured ones. This layer's mean shift is negative from the blank and positive from the stack with no layer, so the calculation doesn't show which way it moves a threshold.", "threshold_shift_of_all_cells_V": {"mean": -0.155, "standard_error": 0.074, "cells": 128, "mean_from_the_stack_with_no_layer": 0.11}, "r2SCAN": {"vacuum_step_hafnia_less_silica_eV": -1.239, "slab_gap_eV": 4.445, "highest_filled_state_shares": {"O": 0.94, "Si": 0.0, "Hf": 0.03, "Mg": 0.02, "Zr": 0.0}, "lowest_empty_state_shares": {"O": 0.45, "Si": 0.01, "Hf": 0.47, "Mg": 0.03, "Zr": 0.04}, "threshold_shift_V": -0.688, "largest_force_left_eV_per_angstrom": 0.11, "dopants": {"Mg": {"effective_coordination_number": 4.32, "oxygen_bond_angstrom": 1.994, "share_of_its_oxygens_on_Si": 0.32, "share_of_its_oxygens_on_Hf": 0.82}, "Zr": {"effective_coordination_number": 4.71, "oxygen_bond_angstrom": 2.038, "share_of_its_oxygens_on_Si": 0.6, "share_of_its_oxygens_on_Hf": 0.5}}, "Si_O_Si_bridges": 41, "oxygens_on_one_Si": 14, "O_O_bonds": 0}, "structure_from_the_learned_potentials": {"cell_angstrom": [10.5, 10.5, 28.0], "elements": "O O O O Si O O Si Si Si O O Si O O O O Si Si O O O O O Si Si O Si O O O O O Si Si Si O Si Si Si Si O O O O O O Si O O O O O O O O O O Si Si Si O O Si O O Si O O O Si O O O O O Hf O O Hf O O O O Hf O O O O O O O Hf O Hf O Hf O O Hf O O Hf Hf Hf Hf O Hf Hf O O Hf O O Hf O O O O O O Hf Hf O Hf O O O O O Hf Hf Hf O O Hf O Hf O O Hf O O O O O Mg Mg O Zr Mg O Mg O Zr Mg O O O O Mg O", "tags": "101101000001100010010001011001010111111110001101100101011110111010010001211112222122122111112211122211121112211212122121211121121212222212211222111111111111111111", "positions_angstrom": [[4.94, 4.89, 15.285], [8.428, 9.501, 7.285], [1.33, 2.491, 9.387], [2.481, 6.899, 9.909], [6.46, 1.243, 5.809], [8.955, 8.554, 11.872], [7.334, 5.438, 5.526], [0.918, 10.482, 6.323], [5.293, 10.36, 8.054], [8.407, 6.592, 5.984], [3.147, 2.494, 5.892], [7.278, 0.437, 15.102], [7.589, 8.186, 11.121], [2.041, 4.934, 5.862], [6.105, 4.55, 7.776], [6.341, 0.931, 7.401], [4.995, 10.141, 9.735], [0.314, 2.493, 8.136], [7.405, 8.448, 7.981], [1.39, 10.393, 9.933], [0.814, 1.424, 7.046], [8.409, 8.034, 5.154], [5.873, 8.886, 7.592], [4.987, 5.238, 10.076], [0.693, 5.272, 6.73], [4.926, 9.429, 11.26], [4.15, 10.128, 12.53], [3.574, 0.929, 5.937], [9.287, 2.164, 8.529], [5.276, 2.724, 9.545], [3.861, 0.274, 7.413], [4.218, 7.931, 11.37], [2.281, 0.068, 5.425], [0.325, 9.516, 9.055], [0.712, 5.468, 12.282], [6.263, 2.539, 10.859], [6.881, 3.998, 11.273], [0.953, 6.631, 9.484], [8.979, 1.266, 9.872], [8.013, 9.554, 15.343], [2.729, 7.333, 11.429], [7.872, 6.982, 7.476], [10.147, 10.115, 5.374], [5.003, 0.852, 5.139], [6.431, 9.128, 11.762], [0.08, 7.988, 9.512], [0.218, 3.897, 7.395], [10.311, 3.395, 14.313], [2.202, 1.658, 11.722], [9.927, 5.966, 5.959], [1.153, 6.205, 7.958], [7.195, 6.604, 11.188], [7.592, 0.254, 5.148], [2.397, 5.909, 12.376], [3.555, 4.084, 7.903], [7.488, 1.525, 10.438], [0.641, 4.174, 15.532], [0.33, 1.844, 14.367], [1.159, 1.383, 10.575], [6.264, 4.364, 6.144], [6.088, 5.433, 11.322], [9.425, 10.283, 9.385], [0.368, 5.639, 10.681], [4.898, 4.13, 8.816], [10.092, 1.562, 11.044], [6.743, 2.852, 5.694], [3.355, 4.049, 6.277], [3.422, 6.084, 17.292], [0.94, 9.397, 7.527], [4.732, 4.597, 5.588], [8.635, 9.6, 5.676], [7.549, 8.512, 9.553], [4.639, 9.565, 21.046], [8.249, 9.303, 16.98], [1.52, 9.046, 14.461], [6.088, 4.434, 18.649], [3.627, 1.617, 13.004], [7.408, 0.819, 22.805], [2.11, 9.564, 20.84], [0.868, 2.566, 22.428], [7.408, 7.821, 22.817], [0.857, 7.608, 18.496], [7.408, 4.314, 22.812], [4.965, 4.32, 22.854], [4.612, 0.872, 17.509], [4.964, 7.814, 22.857], [4.643, 2.568, 21.041], [8.503, 7.881, 19.2], [8.44, 0.752, 19.204], [0.828, 4.363, 18.303], [3.276, 4.264, 19.193], [7.374, 8.151, 14.761], [6.113, 2.566, 22.434], [9.886, 9.565, 21.048], [4.665, 4.392, 17.225], [4.47, 7.872, 15.196], [9.718, 4.276, 17.084], [4.966, 0.818, 22.857], [7.359, 6.074, 20.856], [6.112, 9.565, 22.438], [5.427, 5.733, 12.806], [3.275, 7.859, 19.188], [7.223, 2.596, 18.732], [0.863, 6.066, 22.43], [1.964, 2.476, 18.696], [1.772, 9.528, 18.705], [0.313, 9.764, 17.185], [3.525, 7.816, 21.325], [6.107, 6.067, 22.438], [0.855, 0.826, 19.252], [1.029, 1.787, 16.914], [8.772, 7.818, 21.339], [3.42, 2.73, 17.106], [7.358, 9.567, 20.852], [7.341, 6.167, 18.663], [4.642, 6.068, 21.038], [10.22, 4.32, 22.859], [8.556, 4.322, 19.135], [2.161, 7.819, 22.804], [5.654, 9.654, 17.206], [9.888, 6.069, 21.044], [2.058, 6.018, 18.772], [7.114, 9.572, 18.727], [3.36, 0.927, 19.108], [3.528, 4.317, 21.322], [5.974, 2.489, 16.934], [8.693, 2.492, 17.271], [2.115, 2.568, 20.84], [5.976, 7.821, 18.963], [2.161, 4.313, 22.797], [4.524, 7.942, 17.503], [3.53, 0.816, 21.323], [8.776, 4.318, 21.337], [10.221, 0.817, 22.857], [9.89, 2.57, 21.045], [0.866, 9.564, 22.429], [3.155, 9.635, 17.22], [8.778, 0.817, 21.334], [2.161, 0.814, 22.793], [8.881, 6.072, 17.187], [0.884, 0.161, 15.435], [2.112, 6.072, 20.844], [10.219, 7.814, 22.861], [7.363, 2.572, 20.85], [6.104, 6.468, 16.903], [8.797, 3.602, 14.877], [2.171, 2.756, 15.536], [3.446, 9.323, 14.306], [5.359, 2.061, 12.1], [5.968, 6.695, 14.86], [9.681, 8.005, 17.579], [3.117, 3.27, 13.925], [3.825, 4.95, 13.602], [1.61, 8.354, 11.946], [10.487, 8.437, 13.147], [9.912, 0.922, 17.954], [9.571, 9.649, 14.696], [0.301, 4.019, 12.861], [2.947, 0.743, 14.831], [10.453, 6.499, 13.267], [7.524, 2.241, 15.586], [5.977, 0.909, 18.967]]}, "structure_after_r2SCAN": {"cell_angstrom": [10.5, 10.5, 28.0], "elements": "O O O O Si O O Si Si Si O O Si O O O O Si Si O O O O O Si Si O Si O O O O O Si Si Si O Si Si Si Si O O O O O O Si O O O O O O O O O O Si Si Si O O Si O O Si O O O Si O O O O O Hf O O Hf O O O O Hf O O O O O O O Hf O Hf O Hf O O Hf O O Hf Hf Hf Hf O Hf Hf O O Hf O O Hf O O O O O O Hf Hf O Hf O O O O O Hf Hf Hf O O Hf O Hf O O Hf O O O O O Mg Mg O Zr Mg O Mg O Zr Mg O O O O Mg O", "tags": "101101000001100010010001011001010111111110001101100101011110111010010001211112222122122111112211122211121112211212122121211121121212222212211222111111111111111111", "positions_angstrom": [[5.304, 4.883, 15.043], [8.428, 9.501, 7.285], [1.353, 2.515, 9.364], [2.653, 6.931, 9.749], [6.46, 1.243, 5.809], [9.16, 8.484, 11.792], [7.334, 5.438, 5.526], [0.918, 10.482, 6.323], [5.293, 10.36, 8.054], [8.407, 6.592, 5.984], [3.147, 2.494, 5.892], [7.566, 0.444, 14.804], [7.772, 8.169, 11.068], [2.041, 4.934, 5.862], [6.105, 4.55, 7.776], [6.341, 0.931, 7.401], [5.112, 10.181, 9.727], [0.314, 2.493, 8.136], [7.405, 8.448, 7.981], [1.451, 10.414, 9.91], [0.814, 1.424, 7.046], [8.409, 8.034, 5.154], [5.873, 8.886, 7.592], [5.066, 5.251, 10.046], [0.693, 5.272, 6.73], [5.132, 9.411, 11.206], [4.35, 10.118, 12.442], [3.574, 0.929, 5.937], [9.287, 2.164, 8.529], [5.289, 2.721, 9.535], [3.861, 0.274, 7.413], [4.458, 7.906, 11.218], [2.281, 0.068, 5.425], [0.384, 9.53, 9.058], [1.001, 5.474, 12.188], [6.377, 2.548, 10.77], [7.062, 3.998, 11.071], [1.088, 6.678, 9.454], [9.034, 1.248, 9.862], [8.32, 9.576, 15.066], [2.976, 7.312, 11.268], [7.872, 6.982, 7.476], [10.147, 10.115, 5.374], [5.003, 0.852, 5.139], [6.619, 9.085, 11.761], [0.194, 8.01, 9.538], [0.218, 3.897, 7.395], [10.589, 3.385, 14.081], [2.316, 1.641, 11.641], [9.927, 5.966, 5.959], [1.153, 6.205, 7.958], [7.427, 6.576, 11.011], [7.592, 0.254, 5.148], [2.68, 5.9, 12.212], [3.555, 4.084, 7.903], [7.533, 1.466, 10.386], [0.94, 4.164, 15.279], [0.581, 1.831, 14.144], [1.217, 1.402, 10.546], [6.264, 4.364, 6.144], [6.294, 5.438, 11.162], [9.483, 10.276, 9.374], [0.563, 5.672, 10.632], [4.898, 4.13, 8.816], [10.15, 1.555, 11.03], [6.743, 2.852, 5.694], [3.355, 4.049, 6.277], [3.791, 6.109, 16.982], [0.94, 9.397, 7.527], [4.732, 4.597, 5.588], [8.635, 9.6, 5.676], [7.612, 8.578, 9.531], [5.059, 9.604, 20.72], [8.586, 9.324, 16.689], [1.824, 9.049, 14.276], [6.507, 4.457, 18.357], [3.806, 1.621, 12.846], [7.828, 0.858, 22.48], [2.53, 9.603, 20.514], [1.288, 2.605, 22.102], [7.827, 7.861, 22.491], [1.248, 7.634, 18.173], [7.827, 4.354, 22.486], [5.384, 4.359, 22.528], [4.989, 0.903, 17.185], [5.384, 7.853, 22.531], [5.063, 2.607, 20.715], [8.903, 7.92, 18.886], [8.823, 0.786, 18.899], [1.223, 4.392, 18.01], [3.693, 4.306, 18.874], [7.737, 8.152, 14.492], [6.533, 2.605, 22.109], [10.306, 9.604, 20.723], [5.04, 4.402, 16.974], [4.831, 7.859, 14.956], [10.064, 4.318, 16.848], [5.386, 0.857, 22.531], [7.779, 6.114, 20.531], [6.531, 9.604, 22.112], [5.7, 5.766, 12.65], [3.665, 7.896, 18.872], [7.598, 2.616, 18.419], [1.282, 6.105, 22.105], [2.351, 2.504, 18.404], [2.162, 9.561, 18.398], [0.643, 9.802, 16.951], [3.944, 7.855, 21.0], [6.527, 6.106, 22.112], [1.25, 0.862, 18.99], [1.377, 1.812, 16.666], [9.192, 7.857, 21.013], [3.781, 2.757, 16.817], [7.777, 9.606, 20.527], [7.729, 6.218, 18.349], [5.062, 6.107, 20.712], [10.64, 4.359, 22.533], [8.975, 4.354, 18.808], [2.581, 7.858, 22.478], [6.009, 9.677, 16.912], [10.308, 6.109, 20.719], [2.441, 6.052, 18.456], [7.485, 9.609, 18.425], [3.748, 0.932, 18.779], [3.948, 4.356, 20.997], [6.329, 2.52, 16.635], [9.055, 2.515, 16.964], [2.534, 2.608, 20.514], [6.368, 7.852, 18.668], [2.581, 4.352, 22.471], [4.911, 7.95, 17.202], [3.949, 0.855, 20.997], [9.195, 4.357, 21.012], [10.641, 0.857, 22.531], [10.31, 2.609, 20.719], [1.286, 9.603, 22.104], [3.502, 9.634, 16.869], [9.198, 0.856, 21.009], [2.581, 0.853, 22.468], [9.265, 6.126, 16.88], [1.191, 0.187, 15.207], [2.531, 6.112, 20.518], [10.638, 7.853, 22.535], [7.783, 2.611, 20.525], [6.483, 6.484, 16.631], [9.072, 3.636, 14.576], [2.466, 2.796, 15.316], [3.748, 9.338, 14.238], [5.567, 2.114, 12.077], [6.329, 6.691, 14.584], [10.061, 8.043, 17.269], [3.348, 3.312, 13.7], [4.119, 4.968, 13.444], [1.858, 8.327, 11.79], [10.764, 8.418, 12.993], [10.297, 0.98, 17.7], [9.885, 9.697, 14.462], [0.602, 3.991, 12.645], [3.238, 0.792, 14.671], [10.792, 6.48, 13.236], [7.842, 2.258, 15.27], [6.358, 0.943, 18.646]]}, "run_times": ["melt and quench of 2 cells with the learned potential PET-MAD, 64 runs (162 atoms): 2,016 to 4,498 s each on 4 vCPUs (AMD EPYC, Intel Xeon).", "r²SCAN relaxation, 128 runs (162 atoms): 100 to 1,011 s each on 16 vCPUs (AMD EPYC, Intel Xeon).", "HSE06 single point, 4 runs (162 atoms): 415 to 846 s each on 16 vCPUs (AMD EPYC, Intel Xeon)."]}